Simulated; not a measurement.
{"series": "Core levels after adsorption of compounds of Ti on hydroxylated α-Al₂O₃(0001), with 15.3 bridging OH per nm²", "what_changes": "the ligands", "about": "These values are gathered from the members' own records, and the series may have further members that aren't given here. A pair of members is compared in the methods that have both. The methods disagree on it if two put it in opposite orders, each by more than any stated margin, and it's otherwise too close to tell if one is within that margin. Signs are counted likewise. A percentage is null where the mean size is within the margin. Agreement between methods doesn't show that they're right.", "quantities": [{"quantity": "shift from the substrate's own line, of a surface atom that the species has changed, in eV", "methods_and_checks": ["Plane-wave PAW DFT in VASP 6.6.1, as the difference of total energies with and without a core hole, corrected on a surface for the hole's periodic images. Each functional takes the same structure, which r²SCAN+rVV10 in our DFT code relaxed, mostly from a learned potential's proposal. Each element's binding energies are tied to one measured line, so the functionals' agreement on their size shows little, and it's their changes between members that test them. The runs have a frozen core, and on our test molecules r²SCAN's 2p shifts of Al, Si, P and S were on average 6 to 7% larger than all-electron PySCF's, by up to 0.6 eV, and some metals' were off by as large a share or more. A small shift whose initial- and final-state parts nearly cancel can be off by a larger one. A member with unlike atoms of an element gives the sort that its note names. Unless the quantity names an element, that atom can be of another element from one member to the next, as the one that binds comes first. Outside metals each face has its own zero, its vacuum level, so a change of binding energy between faces includes that of their potentials, and spectra wouldn't show it as it stands. Members can differ in their site and coverage, and their own records have the known errors."], "members": [{"member": "TiF4", "note": "1s of surface O bonded to H and Al, and to Ti of the species; its own record has a doubt; its sort is unchecked against measurements", "r²SCAN": 2.35, "HSE06": 2.43, "PBEsol": 2.19}, {"member": "TiCl4", "note": "1s of surface O bonded to H and 2 Al, and to Ti of the species; its own record has a doubt; its sort is unchecked against measurements", "r²SCAN": 1.71, "HSE06": 1.77, "PBEsol": 1.58}, {"member": "TiBr4", "note": "1s of surface O bonded to H and 2 Al, and to Ti of the species; its sort is unchecked against measurements", "r²SCAN": 1.74, "HSE06": 1.8, "PBEsol": 1.62}, {"member": "TiI4", "note": "1s of surface O bonded to H and 2 Al, and to Ti of the species; its sort is unchecked against measurements", "r²SCAN": 1.72, "HSE06": 1.77, "PBEsol": 1.59}, {"member": "Ti(OMe)4", "note": "1s of surface O bonded to H and 2 Al, and to Ti of the species; its sort is unchecked against measurements", "r²SCAN": 1.64, "HSE06": 1.7, "PBEsol": 1.49}, {"member": "Ti(OEt)4", "note": "1s of surface O bonded to H and 2 Al, and to Ti of the species; its sort is unchecked against measurements", "r²SCAN": 1.63, "HSE06": 1.69, "PBEsol": 1.48}, {"member": "Ti(OiPr)4", "note": "1s of surface O bonded to H and 2 Al, and to Ti of the species; its sort is unchecked against measurements", "r²SCAN": 1.37, "HSE06": 1.41, "PBEsol": 1.23}], "agreement": {"margin": 0.1, "all methods": {"on_each_member's_sign": {"agree": 7, "disagree": 0}, "on_each_pair's_order": {"agree": 12, "disagree": 0, "too_close_to_tell": 9}}, "HSE06 against r²SCAN": {"on_each_member's_sign": {"agree": 7, "disagree": 0}, "on_each_pair's_order": {"agree": 12, "disagree": 0, "too_close_to_tell": 9}, "mean_difference": 0.0586, "mean_absolute_difference_as_percent_of_the_mean_size": 3.4, "mean_absolute_difference_in_changes_between_members_as_percent_of_their_mean_size": 4.3}, "PBEsol against r²SCAN": {"on_each_member's_sign": {"agree": 7, "disagree": 0}, "on_each_pair's_order": {"agree": 12, "disagree": 0, "too_close_to_tell": 9}, "mean_difference": -0.14, "mean_absolute_difference_as_percent_of_the_mean_size": 8.1, "mean_absolute_difference_in_changes_between_members_as_percent_of_their_mean_size": 5.6}}}, {"quantity": "Ti 2p3/2 binding energy from the clean face's vacuum level, in eV", "methods_and_checks": ["Plane-wave PAW DFT in VASP 6.6.1, as the difference of total energies with and without a core hole, corrected on a surface for the hole's periodic images. Each functional takes the same structure, which r²SCAN+rVV10 in our DFT code relaxed, mostly from a learned potential's proposal. Each element's binding energies are tied to one measured line, so the functionals' agreement on their size shows little, and it's their changes between members that test them. The runs have a frozen core, and on our test molecules r²SCAN's 2p shifts of Al, Si, P and S were on average 6 to 7% larger than all-electron PySCF's, by up to 0.6 eV, and some metals' were off by as large a share or more. A small shift whose initial- and final-state parts nearly cancel can be off by a larger one. A member with unlike atoms of an element gives the sort that its note names. Unless the quantity names an element, that atom can be of another element from one member to the next, as the one that binds comes first. Outside metals each face has its own zero, its vacuum level, so a change of binding energy between faces includes that of their potentials, and spectra wouldn't show it as it stands. Members can differ in their site and coverage, and their own records have the known errors."], "members": [{"member": "TiCl4", "note": "2p3/2 of Ti in TiCl4, bonded to 4 Cl, and to 3 O of the surface; its own record has a doubt; its sort is unchecked against measurements. Its energy was slow to settle, probably as electrons drifted into a level that the hole pulls down, so every functional's value may include some or all of that transfer. Its values, but for PBEsol's, are from a second start, which stops sooner, with less transfer of electrons, and where a transfer is real the first may be the better.", "r²SCAN": 462.08, "HSE06": 462.19, "PBEsol": 461.62}, {"member": "TiBr4", "note": "2p3/2 of Ti in TiBr4, bonded to 4 Br, and to 3 O of the surface; its own record has a doubt; its sort is unchecked against measurements. Its energy was slow to settle, probably as electrons drifted into a level that the hole pulls down, so every functional's value may include some or all of that transfer. Its values, but for PBEsol's, are from a second start, which stops sooner, with less transfer of electrons, and where a transfer is real the first may be the better.", "r²SCAN": 461.86, "HSE06": 461.9, "PBEsol": 461.45}, {"member": "TiI4", "note": "Its energy was slow to settle, probably as electrons drifted into a level that the hole pulls down, so every functional's value may include some or all of that transfer.", "r²SCAN": 461.3, "HSE06": 461.27, "PBEsol": 460.97}, {"member": "Ti(OMe)4", "note": "2p3/2 of Ti in Ti(OMe)4, bonded to 4 O, and to O of the surface; its own record has a doubt; its sort is unchecked against measurements. Its energy was slow to settle, probably as electrons drifted into a level that the hole pulls down, so every functional's value may include some or all of that transfer. Its values, but for PBEsol's, are from a second start, which stops sooner, with less transfer of electrons, and where a transfer is real the first may be the better.", "HSE06": 462.33, "PBEsol": 461.69}, {"member": "Ti(OEt)4", "note": "2p3/2 of Ti in Ti(OEt)4, bonded to 4 O, and to O of the surface; its own record has a doubt; its sort is unchecked against measurements. Its energy was slow to settle, probably as electrons drifted into a level that the hole pulls down, so every functional's value may include some or all of that transfer. Its values, but for PBEsol's, are from a second start, which stops sooner, with less transfer of electrons, and where a transfer is real the first may be the better.", "HSE06": 462.38, "PBEsol": 461.75}, {"member": "Ti(OiPr)4", "note": "2p3/2 of Ti in Ti(OiPr)4, bonded to 4 O, and to O of the surface; its own record has a doubt; its sort is unchecked against measurements. Its energy was slow to settle, probably as electrons drifted into a level that the hole pulls down, so every functional's value may include some or all of that transfer. Its values, but for PBEsol's, are from a second start, which stops sooner, with less transfer of electrons, and where a transfer is real the first may be the better.", "HSE06": 462.24, "PBEsol": 461.65}]}, {"quantity": "shift of the named atom's line from the free molecule's, in eV", "methods_and_checks": ["Plane-wave PAW DFT in VASP 6.6.1, as the difference of total energies with and without a core hole, corrected on a surface for the hole's periodic images. Each functional takes the same structure, which r²SCAN+rVV10 in our DFT code relaxed, mostly from a learned potential's proposal. Each element's binding energies are tied to one measured line, so the functionals' agreement on their size shows little, and it's their changes between members that test them. The runs have a frozen core, and on our test molecules r²SCAN's 2p shifts of Al, Si, P and S were on average 6 to 7% larger than all-electron PySCF's, by up to 0.6 eV, and some metals' were off by as large a share or more. A small shift whose initial- and final-state parts nearly cancel can be off by a larger one. A member with unlike atoms of an element gives the sort that its note names. Unless the quantity names an element, that atom can be of another element from one member to the next, as the one that binds comes first. Outside metals each face has its own zero, its vacuum level, so a change of binding energy between faces includes that of their potentials, and spectra wouldn't show it as it stands. Members can differ in their site and coverage, and their own records have the known errors."], "members": [{"member": "TiCl4", "note": "2p3/2 of Ti in TiCl4, bonded to 4 Cl, and to 3 O of the surface; counted from free TiCl4's Ti bonded to 4 Cl; its own record has a doubt; its sort is unchecked against measurements. Its energy was slow to settle, probably as electrons drifted into a level that the hole pulls down, so every functional's value may include some or all of that transfer. Its values, but for PBEsol's, are from a second start, which stops sooner, with less transfer of electrons, and where a transfer is real the first may be the better.", "r²SCAN": -2.88, "HSE06": -2.77, "PBEsol": -2.93}, {"member": "TiBr4", "note": "2p3/2 of Ti in TiBr4, bonded to 4 Br, and to 3 O of the surface; counted from free TiBr4's Ti bonded to 4 Br; its own record has a doubt; its sort is unchecked against measurements. Its energy was slow to settle, probably as electrons drifted into a level that the hole pulls down, so every functional's value may include some or all of that transfer. Its values, but for PBEsol's, are from a second start, which stops sooner, with less transfer of electrons, and where a transfer is real the first may be the better.", "r²SCAN": -2.28, "HSE06": -2.19, "PBEsol": -2.31}, {"member": "TiI4", "note": "Its energy was slow to settle, probably as electrons drifted into a level that the hole pulls down, so every functional's value may include some or all of that transfer.", "r²SCAN": -1.84, "HSE06": -1.81, "PBEsol": -1.84}, {"member": "Ti(OMe)4", "note": "2p3/2 of Ti in Ti(OMe)4, bonded to 4 O, and to O of the surface; counted from free Ti(OMe)4's Ti bonded to 4 O; its own record has a doubt; its sort is unchecked against measurements. Its energy was slow to settle, probably as electrons drifted into a level that the hole pulls down, so every functional's value may include some or all of that transfer. Its values, but for PBEsol's, are from a second start, which stops sooner, with less transfer of electrons, and where a transfer is real the first may be the better.", "HSE06": -0.5, "PBEsol": -0.63}, {"member": "Ti(OEt)4", "note": "2p3/2 of Ti in Ti(OEt)4, bonded to 4 O, and to O of the surface; counted from free Ti(OEt)4's Ti bonded to 4 O; its own record has a doubt; its sort is unchecked against measurements. Its energy was slow to settle, probably as electrons drifted into a level that the hole pulls down, so every functional's value may include some or all of that transfer. Its values, but for PBEsol's, are from a second start, which stops sooner, with less transfer of electrons, and where a transfer is real the first may be the better.", "HSE06": -0.26, "PBEsol": -0.38}, {"member": "Ti(OiPr)4", "note": "2p3/2 of Ti in Ti(OiPr)4, bonded to 4 O, and to O of the surface; counted from free Ti(OiPr)4's Ti bonded to 4 O; its own record has a doubt; its sort is unchecked against measurements. Its energy was slow to settle, probably as electrons drifted into a level that the hole pulls down, so every functional's value may include some or all of that transfer. Its values, but for PBEsol's, are from a second start, which stops sooner, with less transfer of electrons, and where a transfer is real the first may be the better.", "HSE06": -0.23, "PBEsol": -0.33}]}, {"quantity": "O 1s binding energy from the clean face's vacuum level, in eV", "methods_and_checks": ["Plane-wave PAW DFT in VASP 6.6.1, as the difference of total energies with and without a core hole, corrected on a surface for the hole's periodic images. Each functional takes the same structure, which r²SCAN+rVV10 in our DFT code relaxed, mostly from a learned potential's proposal. Each element's binding energies are tied to one measured line, so the functionals' agreement on their size shows little, and it's their changes between members that test them. The runs have a frozen core, and on our test molecules r²SCAN's 2p shifts of Al, Si, P and S were on average 6 to 7% larger than all-electron PySCF's, by up to 0.6 eV, and some metals' were off by as large a share or more. A small shift whose initial- and final-state parts nearly cancel can be off by a larger one. A member with unlike atoms of an element gives the sort that its note names. Unless the quantity names an element, that atom can be of another element from one member to the next, as the one that binds comes first. Outside metals each face has its own zero, its vacuum level, so a change of binding energy between faces includes that of their potentials, and spectra wouldn't show it as it stands. Members can differ in their site and coverage, and their own records have the known errors."], "members": [{"member": "Ti(OMe)4", "note": "1s of O in Ti(OMe)4, bonded to C and Ti; its sort is unchecked against measurements", "r²SCAN": 536.07, "HSE06": 536.06, "PBEsol": 536.17}, {"member": "Ti(OEt)4", "note": "1s of O in Ti(OEt)4, bonded to C and Ti; its sort is unchecked against measurements", "r²SCAN": 535.87, "HSE06": 535.86, "PBEsol": 535.99}, {"member": "Ti(OiPr)4", "note": "1s of O in Ti(OiPr)4, bonded to C and Ti; its sort is unchecked against measurements", "r²SCAN": 535.61, "HSE06": 535.6, "PBEsol": 535.72}], "agreement": {"margin": 0.1, "all methods": {"on_each_member's_sign": {"agree": 3, "disagree": 0}, "on_each_pair's_order": {"agree": 3, "disagree": 0}}, "HSE06 against r²SCAN": {"on_each_member's_sign": {"agree": 3, "disagree": 0}, "on_each_pair's_order": {"agree": 3, "disagree": 0}, "mean_difference": -0.01, "mean_absolute_difference_as_percent_of_the_mean_size": 0.0, "mean_absolute_difference_in_changes_between_members_as_percent_of_their_mean_size": 0.0}, "PBEsol against r²SCAN": {"on_each_member's_sign": {"agree": 3, "disagree": 0}, "on_each_pair's_order": {"agree": 3, "disagree": 0}, "mean_difference": 0.11, "mean_absolute_difference_as_percent_of_the_mean_size": 0.0, "mean_absolute_difference_in_changes_between_members_as_percent_of_their_mean_size": 4.3}}}, {"quantity": "C 1s binding energy from the clean face's vacuum level, in eV", "methods_and_checks": ["Plane-wave PAW DFT in VASP 6.6.1, as the difference of total energies with and without a core hole, corrected on a surface for the hole's periodic images. Each functional takes the same structure, which r²SCAN+rVV10 in our DFT code relaxed, mostly from a learned potential's proposal. Each element's binding energies are tied to one measured line, so the functionals' agreement on their size shows little, and it's their changes between members that test them. The runs have a frozen core, and on our test molecules r²SCAN's 2p shifts of Al, Si, P and S were on average 6 to 7% larger than all-electron PySCF's, by up to 0.6 eV, and some metals' were off by as large a share or more. A small shift whose initial- and final-state parts nearly cancel can be off by a larger one. A member with unlike atoms of an element gives the sort that its note names. Unless the quantity names an element, that atom can be of another element from one member to the next, as the one that binds comes first. Outside metals each face has its own zero, its vacuum level, so a change of binding energy between faces includes that of their potentials, and spectra wouldn't show it as it stands. Members can differ in their site and coverage, and their own records have the known errors."], "members": [{"member": "Ti(OMe)4", "note": "1s of C in Ti(OMe)4, bonded to 3 H and O; its sort is unchecked against measurements", "r²SCAN": 291.05, "HSE06": 291.07, "PBEsol": 290.97}, {"member": "Ti(OEt)4", "note": "1s of C in Ti(OEt)4, bonded to 2 H, O and C; the mean of 3 at 291.08 and 1 at 291.61 in r²SCAN; its sort is unchecked against measurements", "r²SCAN": 291.21, "HSE06": 291.25, "PBEsol": 291.18}, {"member": "Ti(OiPr)4", "note": "1s of C in Ti(OiPr)4, bonded to H, O and 2 C; the mean of 3 at 290.89 and 1 at 291.58 in r²SCAN; its sort is unchecked against measurements", "r²SCAN": 291.06, "HSE06": 291.12, "PBEsol": 291.08}], "agreement": {"margin": 0.1, "all methods": {"on_each_member's_sign": {"agree": 3, "disagree": 0}, "on_each_pair's_order": {"agree": 1, "disagree": 0, "too_close_to_tell": 2}}, "HSE06 against r²SCAN": {"on_each_member's_sign": {"agree": 3, "disagree": 0}, "on_each_pair's_order": {"agree": 2, "disagree": 0, "too_close_to_tell": 1}, "mean_difference": 0.04, "mean_absolute_difference_as_percent_of_the_mean_size": 0.0, "mean_absolute_difference_in_changes_between_members_as_percent_of_their_mean_size": 25.0}, "PBEsol against r²SCAN": {"on_each_member's_sign": {"agree": 3, "disagree": 0}, "on_each_pair's_order": {"agree": 1, "disagree": 0, "too_close_to_tell": 2}, "mean_difference": -0.03, "mean_absolute_difference_as_percent_of_the_mean_size": 0.0, "mean_absolute_difference_in_changes_between_members_as_percent_of_their_mean_size": 62.5}}}]}